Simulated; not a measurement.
{"formula": "C13H16AgBrN2", "space_group": "P-1", "property": "relaxed structure and formation energy", "method": {"name": "r²SCAN+rVV10", "program": "dft", "known_error": "On molecular and organic crystals with hydrogen in our tests, none with a Hubbard U, it put 14 formation energies 0.1 eV per atom below their measured enthalpies, and made volumes 5% too small, on average. Its competing phases and elements may have used any of our builds. Put on one zero, their energies agreed within 0.13 meV per atom in nine of ten, but about one magnetic run in fifty ended in another state."}, "notes": ["The hull is built from a list of measured and predicted phases of these elements, in the same method. Most of those were relaxed by a learned potential and then loosely by DFT, which in a few left the potential's cell as it was.", "In our tests the cohesive energies of 22 transition metals missed by 0.4 eV per atom on average, and a compound carries its elements' errors in proportion.", "The formation energy leaves out zero-point energy, which matters with so much hydrogen.", "The cohesive energy is relative to free atoms, and not to free molecules.", "An organic compound can lie far above the hull and still keep, since its bonds change only over high barriers.", "The groups are judged by their atoms' distances, and leave out bonds to metals.", "A label such as C1 counts that element's sites, in the structure's order.", "The formation energy is relative to fcc Ag, graphite, N₂ molecules, H₂ molecules and solid Br₂.", "Our list of phases has no other structure of this formula, so none was compared.", "r²SCAN+rVV10 puts Cu's and Ag's filled d levels too high, so such a compound's gap is typically 0.6 to 1.1 eV too narrow, and can close."], "structure": {"cell": {"a": 8.039, "b": 9.325, "c": 10.105, "alpha": 84.2, "beta": 72.64, "gamma": 67.39}, "sites": [["Ag", "2i", 0.2432, 0.0962, 0.105], ["C", "2i", 0.0008, 0.2859, 0.1916], ["C", "2i", 0.0083, 0.1288, 0.6463], ["C", "2i", 0.0157, 0.2687, 0.434], ["C", "2i", 0.0774, 0.803, 0.4577], ["C", "2i", 0.1103, 0.6267, 0.018], ["C", "2i", 0.183, 0.1275, 0.6427], ["C", "2i", 0.1877, 0.2769, 0.4298], ["C", "2i", 0.238, 0.5368, 0.6553], ["C", "2i", 0.2644, 0.8075, 0.4503], ["C", "2i", 0.2736, 0.5084, 0.7802], ["C", "2i", 0.2772, 0.0456, 0.7513], ["C", "2i", 0.2699, 0.2024, 0.5339], ["C", "2i", 0.2777, 0.3678, 0.3215], ["N", "2i", 0.0696, 0.6622, 0.6743], ["N", "2i", 0.1258, 0.6173, 0.8717], ["H", "2i", -0.0378, 0.6754, 0.0754], ["H", "2i", 0.0627, 0.9279, 0.2694], ["H", "2i", 0.1751, 0.51, 0.0543], ["H", "2i", 0.1817, 0.6996, 0.0336], ["H", "2i", 0.1794, 0.4875, 0.3183], ["H", "2i", 0.1805, 1.0145, 0.8396], ["H", "2i", 0.2791, 0.8134, 0.5533], ["H", "2i", 0.3137, 0.4793, 0.5562], ["H", "2i", 0.2829, 0.9078, 0.3916], ["H", "2i", 0.3359, 0.1161, 0.7892], ["H", "2i", 0.3786, 0.7037, 0.3968], ["H", "2i", 0.3245, 0.3173, 0.2176], ["H", "2i", 0.3862, 0.4197, 0.8133], ["H", "2i", 0.4013, 0.3713, 0.3431], ["H", "2i", 0.405, 0.2043, 0.5311], ["H", "2i", 0.3955, 0.938, 0.7101], ["Br", "2i", 0.4458, 0.8125, 0.0447]], "relaxed_in": "r²SCAN+rVV10", "before_relaxation": {"source": "a measured one from the Crystallography Open Database", "space_group": "P-1", "cell": {"a": 8.032, "b": 9.723, "c": 10.336, "alpha": 81.54, "beta": 71, "gamma": 65.94}, "sites": [["Ag", "2i", 0.2409, 0.094, 0.108], ["C", "2i", 0.0036, 0.2838, 0.1907], ["C", "2i", 0.0212, 0.1326, 0.6374], ["C", "2i", 0.0348, 0.2723, 0.4247], ["C", "2i", 0.0628, 0.7973, 0.4662], ["C", "2i", 0.1287, 0.6311, 0.007], ["C", "2i", 0.1981, 0.1294, 0.6323], ["C", "2i", 0.2094, 0.2751, 0.4172], ["C", "2i", 0.2109, 0.5252, 0.668], ["C", "2i", 0.2532, 0.7959, 0.4598], ["C", "2i", 0.2596, 0.4993, 0.7841], ["C", "2i", 0.2902, 0.0504, 0.7421], ["C", "2i", 0.2914, 0.1979, 0.5196], ["C", "2i", 0.3051, 0.3606, 0.3056], ["N", "2i", 0.0511, 0.6555, 0.6834], ["N", "2i", 0.1256, 0.6137, 0.8701], ["H", "2i", 0.0007, 0.6815, 0.0636], ["H", "2i", 0.042, 0.9127, 0.2889], ["H", "2i", 0.185, 0.5336, 0.0459], ["H", "2i", 0.2025, 0.6896, 0.0015], ["H", "2i", 0.2141, 0.4601, 0.2965], ["H", "2i", 0.215, 0.9994, 0.8043], ["H", "2i", 0.2457, 0.829, 0.5453], ["H", "2i", 0.2741, 0.4654, 0.5907], ["H", "2i", 0.2876, 0.8624, 0.3874], ["H", "2i", 0.2985, 0.1228, 0.7911], ["H", "2i", 0.3481, 0.6955, 0.4424], ["H", "2i", 0.3539, 0.3088, 0.2207], ["H", "2i", 0.3634, 0.4197, 0.8026], ["H", "2i", 0.4082, 0.3671, 0.3286], ["H", "2i", 0.4125, 0.1915, 0.5133], ["H", "2i", 0.4159, 0.9784, 0.7013], ["Br", "2i", 0.4382, 0.8229, 0.0528]]}}, "values": {"formation_energy_eV_per_atom": -0.069, "energy_above_hull_meV_per_atom": 172, "cohesive_energy_eV_per_atom": 4.67, "band_gap_eV": 3.54, "gap_is_direct": false, "least_direct_gap_eV": 3.57, "density_g_per_cm3": 1.93, "volume_Å3_per_atom": 10.11, "magnetic_order": "none", "covalent_groups_of_non_metals_per_formula_unit": {"C13H16N2": 1}, "dimensions_of_bonding": 0, "is_polar": false, "nearest_neighbours_Å": {"C–H": 1.07, "C–C": 1.35, "C–N": 1.35, "Ag–C": 2.08, "Ag–Br": 2.54}, "neighbours": {"Ag": "1 C at 2.08 Å and 2 Br at 2.54 and 2.90 Å [AgCBr₂, flat, with angles of 91, 112 and 157°]", "C1": "2 N at 1.35 and 1.36 Å (104° apart) and 1 Ag at 2.08 Å", "C2 and C12": "1 H at 1.09 Å and 2 C at 1.39 Å (C–C–C 122°)", "C3": "2 C at 1.40 Å and 1 N at 1.43 Å", "C4, C6 and C7": "3 C at 1.39 to 1.50 Å", "C5": "3 H at 1.09 Å and 1 N at 1.46 Å", "C8 and C10": "1 H at 1.07 to 1.08 Å, 1 C at 1.35 Å and 1 N at 1.38 Å (C–C–N 106 to 107°)", "C9, C11 and C13": "3 H at 1.09 to 1.10 Å and 1 C at 1.50 Å", "N1 and N2": "3 C at 1.35 to 1.46 Å", "H1, H2, H3, H4, H5, H6, H7, H8, H9, H10, H11, H12, H13, H14, H15 and H16": "1 C at 1.07 to 1.10 Å", "Br": "2 Ag at 2.54 and 2.90 Å (89° apart)"}, "shortest_distances_of_other_pairs_Å": {"Ag–N": 3.1, "Ag–Ag": 3.82}, "lowest_mixture_of_other_formulas": [{"formula": "CH4", "space_group": "I-43m", "share_of_atoms": 0.341, "formation_energy_eV_per_atom": -0.258, "structure_is_from": "the Materials Project"}, {"formula": "C", "share_of_atoms": 0.326}, {"formula": "NH4Br", "space_group": "P-43m", "share_of_atoms": 0.182, "formation_energy_eV_per_atom": -0.6, "structure_is_from": "the Materials Project"}, {"formula": "NH3", "space_group": "P2_13", "share_of_atoms": 0.121, "formation_energy_eV_per_atom": -0.365, "structure_is_from": "the Materials Project"}, {"formula": "Ag", "share_of_atoms": 0.03}], "energy_above_that_mixture_meV_per_atom": 172}, "measured": ["Measured at 110 K: a = 8.032 Å, b = 9.723 Å, c = 10.336 Å, α = 81.54°, β = 71.00° and γ = 65.94° (Su et al., Organometallics, 2012; COD 4078320). The relaxed volume is 4.2% smaller. In the measured cell, the relaxed fractional coordinates put every atom but H within 0.28 Å of its measured place, and every H within 0.48 Å. A measured place of H is often rough, above all where it was found with X-rays, which hardly see H and put it too near the atom that it is bonded to."], "notes_on_the_results": {"notes": ["DFT reaches this structure both by itself and after a learned potential has taken the relaxation's first steps. No distortion of lower symmetry was looked for, except any that an order of spins or orbitals brings, so the crystal may be unstable against one.", "The strongest bonds, judged by their lengths, form separate Ag₂C₂₆N₄H₃₂Br₂ groups, and the shortest contact between those is H–H at 2.27 Å. Between atoms other than H it is C–C at 3.34 Å.", "No moments survive from a start with parallel spins.", "The band gap is indirect, from the zone-boundary point k = (0.5, 0, 0.5) to the zone-boundary point k = (0, 0, 0.5). The least direct gap lies at the zone-boundary point k = (0.5, 0, 0.5). Here k is in the reciprocal axes of the conventional cell."]}, "run_times": {"relaxation_and_ground_state": ["The learned potential PET-MAD, first guess at the structure, which DFT may not use (66 atoms): 35 s on 4 vCPUs (Intel Xeon).", "r²SCAN+rVV10 single point, 2 runs (66 atoms, 18 k-points, spin-polarised): 20 to 22 s each on 16 vCPUs (AMD EPYC).", "r²SCAN+rVV10 relaxation, 4 runs (66 atoms): from 13 s (18 k-points, 2 steps) to 55 s (18 k-points, 16 steps) on 16 vCPUs, summing to 2.1 min.", "r²SCAN+rVV10 single point with band energies, 3 runs (66 atoms, 18 k-points): from 12 s (bands at 15 k-points) to 24 s (bands at 70 k-points) on 16 vCPUs (AMD EPYC), summing to 58 s.", "Together these used 63 vCPU-minutes."]}}